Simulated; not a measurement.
{"property": "core-level binding energies and their shifts (XPS)", "surface": "4H-SiC(0001), with one H on each top Si atom", "species": "H2O2 (hydrogen peroxide), after a reaction on the surface. It is split into OH (with H from the slab, bonded to the surface's Si) and H2O (with no bond to the surface). Within the adsorbate 1 O–O and 1 O–H bonds opened and 1 O–H bond formed. Within the slab 1 Si–H bond opened.", "structure_from": "r²SCAN+rVV10 in our DFT code relaxed it, after a search with a learned potential. That search was for the whole adsorbate and met this product on the way, so other products may lie lower, and the barrier to it wasn't calculated. In that functional it lies at -4.99 eV from the clean slab and the free adsorbate.", "series": ["Core levels of the products of the adsorption of oxidants on 4H-SiC(0001), with one H on each top Si atom, changing the oxidant"], "slab": "The slab was cut from the bulk crystal, with 4 bilayers and an H-capped back. The lowest bilayer and its H are held. Here its cell has 48 C, 48 Si, 26 H and 2 O in all, on 0.98 nm², which makes 1.02 of the added species per nm². It ends on a hexagonally stacked bilayer, which is one of this polytype's two sorts of terrace.", "definition": "A binding energy is the energy that takes one electron out of that atom's core shell, with the other electrons relaxed and the nuclei held, as in the main line of an X-ray photoelectron spectrum (XPS). It counts from the clean face's vacuum level, with the substrate's own lines held where they are on the clean face, as spectra are aligned in practice. A measured spectrum counts from the sample's Fermi level, and so lies several eV lower, so it's the distances between the lines here, the substrate's included, that compare with one. A shift is this line less the other, so that a positive one is a higher binding energy. Its initial-state part is the change in the depth of the shell's Kohn–Sham level without a hole, and its final-state part is the rest, which is negative where the hole is better screened. Satellites, multiplets and vibrations are left out.", "method": "Plane-wave PAW DFT in VASP 6.6.1, in r²SCAN, HSE06 and PBEsol, all on that one structure, with a cutoff of 450 eV, real-space projectors, Gaussian smearing of 0.05 eV, the Γ point, and the Coulomb kernel cut off across the vacuum. The PAW files are C, Si_GW, H and O. Each energy is the difference of two self-consistent total energies, with and without the hole (ΔSCF). The hole is spherical and has no spin, and the rest of the core is frozen. The runs have no spin. The electron leaves the slab. Our own classical correction turns the thin slab, with a hole in every cell, into a thick solid with one hole. It treats the hole as a charge in a layered dielectric (after Komsa and Pasquarello, Phys. Rev. Lett. 110, 095505, 2013), whose permittivity is the slab's own answer to a field in r²SCAN. With a hole the bands' fillings are held, with few or no empty bands, so VASP's warnings of too few bands and of their order are expected. The energy is minimised until a step gains under 3 meV, or for at most 16 steps (twice, if those still gain over 30), in PBEsol from the ground state's orbitals, and then in each other functional from the last one's. That aims at the state which grows out of the ground state, though where the hole pulls an empty level down, electrons can drift into it. Charges are Bader's, from critic2, and count the hole's own. They're only a rough guide to a shift, since a hole makes its atom's basin swell, and the border between two atoms of one element moves easily. So a species' gain of Bader electrons overstates what the hole draws from the slab, most of all where its atom is bonded to the surface. A bond here is a distance within about 0.4 Å of the sum of two covalent radii.", "scale": "The calculation gives only differences, so each functional is made to match one measured line of each element, which no shift depends on: O 1s at 539.9 eV in H2O gas (as given by Ozaki et al., 2016); Si 2p3/2 at 107.1 eV in SiH4 gas (our estimate from the 107.3 eV that Ozaki et al., 2016 give for Si 2p, which we take for the doublet's centre); C 1s at 290.84 eV in CH4 gas (as given by Wang and Chong, 2025).", "known_errors": "Our lab check was on bare and ended faces of Si, Ge, diamond and SiC, small organic molecules on Si and Ge, and bare III–V faces. r²SCAN missed 31 measured shifts between two lines of one element in one sample by 0.12 eV on average, or 25% of their mean size (HSE06 by 0.12 eV and PBEsol by 0.14 eV), and by 0.6 at most, and had the right sign in 24 of the 25 of 0.2 eV or more. It missed 6 distances between lines of unlike elements by 0.17 eV on average, or 0.06% (HSE06 by 0.16 eV and PBEsol by 0.24 eV), and by 0.3 at most. In a change of those from one species or surface to another it missed by 0.23 eV, or 25% of the changes' mean size. That met our own marks. On the molecules by which we chose the PAW files, r²SCAN's shifts differed on average from those of all-electron PySCF, whose whole core relaxes, by 0.03 eV for O (2%; 8 molecules; 0.05 eV in the final-state part alone), 0.18 eV for Si (7%; 6 molecules; 0.11 eV in the final-state part alone) and 0.05 eV for C (1%; 10 molecules; 0.03 eV in the final-state part alone). In tests on a few insulators and semiconductors, a line moved by 0.03 eV on average and 0.16 at most with the holes twice as far apart, at the same coverage (21 holes, in PBEsol); by 0.03 eV on average and 0.10 at most with a thicker slab (9 holes, in PBEsol); by 0.01 eV on average and 0.08 at most with a finer k-mesh (15 holes, in PBEsol); by 0.03 eV on average and 0.13 at most with a cutoff of 600 eV and exact projectors (9 holes, in r²SCAN). Between our thin slabs of one compound, the distance of the substrate's own lines from each other varies by up to about 0.4 eV (0.7 in SrTiO₃). No shift of a surface species from a free molecule was checked against measurements, and such a one also has the error of the face's vacuum level. The lines are for this coverage, and include the field of the species in the other cells. In three PBEsol tests outside metals, a quarter of the coverage moved a line by 0.14 to 0.37 eV, or 14 to 27% of the species' change to the vacuum level. A line also depends on its structure: bonds 0.02 Å shorter moved one molecule's Hf 4f by 0.22 eV.", "substrate": {"about": "Its own lines are of a hole on one atom near the clean slab's middle, which is only 4 Å under its outermost atoms, moved by their initial-state shifts to the mean of that element's atoms there.", "binding_energy_eV": {"Si 2p3/2": {"r²SCAN": 105.63, "HSE06": 105.64, "PBEsol": 105.58}, "C 1s": {"r²SCAN": 287.96, "HSE06": 288.04, "PBEsol": 288.17}}, "electronic_permittivity_in_the_slab's_middle_in_r²SCAN": 6.6, "change_of_the_vacuum_level_from_the_clean_face's_in_r²SCAN_eV": -0.29}, "lines": [{"line": "O 1s", "atom": "O1", "which_is": "O in OH, bonded to H, and to Si of the surface", "atoms_like_it_with_itself": 1, "bond_lengths_ang": {"H": [0.98], "surface Si": [1.62]}, "hydrogen_bonds": ["donated to O, 1.75 Å from the H"], "height_over_the_clean_face's_outermost_heavy_atom_ang": 1.7, "binding_energy_eV": {"r²SCAN": 536.6, "HSE06": 536.51, "PBEsol": 536.56}, "shifts": [{"from": "free H2O2's O bonded to H and O", "eV": {"r²SCAN": -4.28, "HSE06": -4.38, "PBEsol": -4.41}, "initial-state_part_in_r²SCAN_eV": -1.72, "final-state_part_in_r²SCAN_eV": -2.56}], "in_r²SCAN": {"bader_charge_without_and_with_the_hole_e": [-1.51, -0.88], "species'_gain_of_bader_electrons_with_the_hole": 0.2, "correction_for_the_hole's_images_already_included_eV": 3.26}}, {"line": "O 1s", "atom": "O2", "which_is": "O in H2O (which has no bond to the surface), bonded to 2 H", "atoms_like_it_with_itself": 1, "bond_lengths_ang": {"H": [0.96, 0.96]}, "hydrogen_bonds": ["accepted from O, 1.75 Å from the H"], "height_over_the_clean_face's_outermost_heavy_atom_ang": 3.6, "binding_energy_eV": {"r²SCAN": 539.29, "HSE06": 539.26, "PBEsol": 539.2}, "shifts": [{"from": "free H2O2's O bonded to H and O", "eV": {"r²SCAN": -1.59, "HSE06": -1.63, "PBEsol": -1.77}, "initial-state_part_in_r²SCAN_eV": -0.42, "final-state_part_in_r²SCAN_eV": -1.17}], "in_r²SCAN": {"bader_charge_without_and_with_the_hole_e": [-1.26, -0.83], "species'_gain_of_bader_electrons_with_the_hole": 0.13, "correction_for_the_hole's_images_already_included_eV": 3.77}}, {"line": "Si 2p3/2", "atom": "Si3", "which_is": "surface Si bonded to 3 C, and to O of the species", "atoms_like_it_with_itself": 1, "bond_lengths_ang": {"C": [1.88, 1.88, 1.88], "species O": [1.62]}, "height_over_the_clean_face's_outermost_heavy_atom_ang": 0.0, "binding_energy_eV": {"r²SCAN": 105.91, "HSE06": 105.91, "PBEsol": 105.81}, "shifts": [{"from": "the substrate's own line", "eV": {"r²SCAN": 0.28, "HSE06": 0.27, "PBEsol": 0.23}, "initial-state_part_in_r²SCAN_eV": -0.12, "final-state_part_in_r²SCAN_eV": 0.4}], "in_r²SCAN": {"bader_charge_without_and_with_the_hole_e": [2.9, 2.15], "correction_for_the_hole's_images_already_included_eV": 3.01}}], "agreement_of_the_functionals": {"shifts_whose_sign_they_agree_on": 3, "shifts_whose_sign_they_disagree_on": 0, "their_mean_span": "0.12 eV, or 6% of the shifts' mean size"}, "clean_face's_top_atoms'_binding_energies_in_r²SCAN_eV": ["Si bonded to H and 3 C, 0.0 Å deep: 105.52"], "structure": {"about": "In Å, with z along the outward normal. The atoms with lines are numbered, and the rest of the species and the slab's nearest atoms follow.", "cell_ang": [[10.652, 0.0, 0.0], [-5.326, 9.225, 0.0], [0.0, 0.0, 24.0]], "atoms": ["O1 0.00 0.00 0.00", "O2 -0.81 1.72 1.94", "Si3 -0.01 0.10 -1.62", "H -0.26 0.69 0.64", "H -0.88 2.62 1.60", "H -1.70 1.47 2.18", "C 1.76 0.10 -2.26", "C -0.89 -1.43 -2.26", "C -0.90 1.64 -2.25", "H 0.00 3.22 -0.17", "H -2.70 1.65 -0.16", "H -0.02 -3.00 -0.15", "H 2.68 -1.45 -0.15", "H -2.69 -1.45 -0.15", "Si 2.65 -1.43 -1.64", "Si 2.65 1.63 -1.64", "Si -2.67 -1.44 -1.64", "Si -0.01 -2.97 -1.64", "Si -0.01 3.18 -1.66", "Si -2.68 1.64 -1.66", "Si 1.76 0.10 -4.15", "Si -0.90 -1.44 -4.15", "Si -0.90 1.64 -4.15", "H 2.66 1.65 -0.15", "C -0.01 0.10 -4.79", "H -2.66 4.70 -0.16"]}, "run_times": ["the ground state of a slab in VASP, in PBEsol and then r²SCAN and then HSE06, with its answer to a field (124 atoms): 831 s on 16 vCPUs (AMD EPYC).", "a core hole of a slab in VASP, in PBEsol and then r²SCAN and then HSE06, 3 runs (124 atoms): 444 to 481 s each on 16 vCPUs (AMD EPYC, Intel Xeon)."]}